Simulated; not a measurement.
{"formula": "Na3Y3TcO8", "space_group": "R-3m", "property": "electric field gradients and quadrupole couplings", "method": {"name": "r²SCAN", "program": "dft", "known_error": "In our tests on 74 crystals, none a known magnet or with a U, 83 quadrupole couplings lay typically 10% from the measured ones, but small ones can be far off, and in four salts with nearly degenerate d orbitals Fe's Mössbauer splittings were mostly 1.6 to 3 times too large."}, "notes": ["The gradients are for atoms at rest. Vzz is the tensor's principal value of largest size. A coupling is the size of eQVzz/h, for the isotope's tabulated quadrupole moment Q (Stone, IAEA, INDC(NDS)-0833, 2021). A site's number counts its element's sites in the structure's order.", "The gradients are those of the magnetic state, whose order, uneven filling of the orbitals or slight distortion can give a site a gradient or an asymmetry that the structure's symmetry forbids. Where it makes a site's atoms differ, the largest is given. An NQR line leaves out the hyperfine field of that order, which would split it.", "The remaining notes are on the crystal's structure and ground state.", "r²SCAN can choose the wrong magnetic order, or give one to a crystal that really has none."], "caution": "The crystal's structure or ground state is in some doubt; see the notes after the results.", "values": {"sites": {"Na": {"Vzz_1e21_V_per_m2": -0.63, "asymmetry": 0.32, "Vzz_axis": "at 38° to its shortest bond (to O)", "isotope": "23Na", "quadrupole_coupling_size_MHz": 1.58, "highest_NQR_line_MHz": 0.802}, "Y": {"Vzz_1e21_V_per_m2": 11.4, "asymmetry": 0.1}, "Tc": {"Vzz_1e21_V_per_m2": 2.2, "asymmetry": 0.01, "isotope": "99Tc", "quadrupole_coupling_size_MHz": 6.85, "highest_NQR_line_MHz": 1.14}, "O1": {"Vzz_1e21_V_per_m2": 1.22, "asymmetry": 0.0, "isotope": "17O", "quadrupole_coupling_size_MHz": 0.754, "highest_NQR_line_MHz": 0.226}, "O2": {"Vzz_1e21_V_per_m2": 5.31, "asymmetry": 0.11, "isotope": "17O", "quadrupole_coupling_size_MHz": 3.28, "highest_NQR_line_MHz": 0.983}}}, "structure": {"cell": {"a": 6.666, "c": 16.382}, "sites": [["Na", "9d", 0.5, 0, 0.5], ["Y", "9e", 0.5, 0, 0], ["Tc", "3a", 0, 0, 0], ["O", "6c", 0, 0, 0.2628], ["O", "18h", 0.1518, 0.8482, 0.0665]], "relaxed_in": "r²SCAN", "starting_structure": "a calculated one from the Alexandria database"}, "ground_state": {"method": "r²SCAN", "program": "dft", "energy_above_hull_meV_per_atom": 59, "magnetic_order": "antiferromagnetic"}, "notes_on_the_results": {"notes": ["The remaining notes are on the crystal's structure and ground state.", "Without a U, the gap in r²SCAN of a compound with moments on an open d shell can be several times too narrow."]}, "run_times": {"this_property": ["r²SCAN single point with electric field gradients (30 atoms, 108 k-points, spin-polarised): 42 s on 16 vCPUs (Intel Xeon)."]}}